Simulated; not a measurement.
{"formula": "TiCoGe", "space_group": "P-62m", "property": "magnetic ground state among collinear orders", "method": {"name": "r²SCAN", "program": "dft", "known_error": "On metals of V to Ni other than oxides and halides in our tests, it told rightly whether a magnet has a net moment or is an antiferromagnet in 82 of 96, made strong magnets' net moments 14% too large on average, and gave moments to 13 of 22 that have no magnetic order. Its competing phases and elements may have used any of our builds. Put on one zero, their energies agreed within 0.13 meV per atom in nine of ten, but about one magnetic run in fifty ended in another state."}, "notes": ["The moments are spins alone, and a site's is that within a sphere whose radius is about 0.4 of its atom's shortest bond.", "A label such as Co2 counts that element's sites, in the structure's order.", "A crystal with this formula and space group has been made, but this one began from another, predicted structure, and needn't have the same arrangement of atoms.", "r²SCAN puts the magnetic metals Cr, Fe and Co too low in energy beside many of their compounds, so one that has been made can seem unstable, most of all where that element is among its competing phases.", "Plain r²SCAN's moments in the antiferromagnetic metals that we tested were about right where the measured ones are large, but 1 to 2 μB too high where those are about 2 μB or less. Plain r²SCAN also gives moments, small or large, to many metals that have no magnetic order."], "caution": "Some of these results are doubtful; see the notes after them.", "values": {"magnetic_order": "antiferromagnetic", "kind_of_order_is_decided_in_this_method": true, "net_moment_μB_per_formula_unit": 0.0, "site_moments_μB": {"Co2": [1.09, -1.09]}, "list_of_orders": [{"order": "the ground state's order (spins opposed in none of the Co2–Co2 pairs at 3.10 Å and all at 3.87 Å)", "energy_meV_per_magnetic_atom": -22}, {"order": "spins opposed in none of the Co2–Co2 pairs at 3.10 Å and 2/3 at 3.87 Å", "energy_meV_per_magnetic_atom": -21}, {"order": "spins opposed in none of the Co2–Co2 pairs at 3.10 Å and 1/3 at 3.87 Å", "energy_meV_per_magnetic_atom": -14.9}, {"order": "spins opposed in half of the Co2–Co2 pairs at 3.10 Å and all at 3.87 Å", "energy_meV_per_magnetic_atom": -8.3}, {"order": "parallel spins (0.9 μB on Co)", "energy_meV_per_magnetic_atom": 0}, {"order": "spins opposed in all of the Co2–Co2 pairs at 3.10 Å and all at 3.87 Å (0.9 μB on Co)", "energy_meV_per_magnetic_atom": 53}]}, "structure": {"cell": {"a": 6.656, "c": 3.164}, "sites": [["Ti", "3f", 0.3844, 0, 0], ["Co", "1a", 0, 0, 0], ["Co", "2d", "1/3", "2/3", 0.5], ["Ge", "3g", 0.7252, 0, 0.5]], "relaxed_in": "r²SCAN", "starting_structure": "a calculated one from the Open Quantum Materials Database"}, "ground_state": {"method": "r²SCAN", "program": "dft", "energy_above_hull_meV_per_atom": 61}, "notes_on_the_results": {"notes": ["By their coarse meshes of k-points, the list's energies can be several meV off.", "The crystal lies 61 meV per atom above another structure of this formula, one built by analogy with a form of TiMnGe, in space group Ima2.", "Spins are parallel out to 3.16 Å, and opposed in all of the Co2–Co2 pairs at 3.84 Å and in all at 4.98 Å. The spins form alternating (100) layers, 1.9 to 3.8 Å apart.", "This is the lowest state found from ten collinear starts. The list's distances and energies, per magnetic atom, are from rougher runs with fewer k-points, on the structure relaxed from parallel spins. With the two compared states relaxed and with the full k-points, this state lies 32 meV per magnetic atom below parallel spins. The list leaves out further states, from +54 up. The atoms that count as magnetic here are 2/3 of the Co."]}}